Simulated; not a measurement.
{"formula": "ScSnH", "space_group": "P-6m2", "property": "plasma frequency and Fermi velocity", "method": {"name": "r²SCAN", "program": "The DFT code and BoltzTraP2 26.3.1", "known_error": "In our tests on 28 metals, its plasma frequencies missed the measured ones by 13% in the median and were mostly too high, most of all in the magnets Fe and FeSn, at 1.7 and 2.6 times the measured."}, "notes": ["BoltzTraP2 interpolated the bands from 320 irreducible k-points. The sums over the Fermi surface are at 300 K, without spin–orbit coupling. The plasma frequency is Drude's, unscreened. All electrons are taken to have one mean free path λ, which isn't calculated. Correlations that make electrons heavier are left out."], "structure": {"cell": {"a": 3.395, "c": 4.894}, "sites": [["Sc", "1a", 0, 0, 0], ["Sn", "1d", "1/3", "2/3", 0.5], ["H", "1e", "2/3", "1/3", 0]], "relaxed_in": "r²SCAN", "starting_structure": "a calculated one from the Alexandria database"}, "values": {"plasma_frequency_eV": 5.62, "rms_fermi_velocity_1e5_m_per_s": 9.49, "resistivity_times_mean_free_path_1e-16_ohm_m2": 15.1, "lowest_plasma_frequency_eV": 2.62, "highest_plasma_frequency_eV": 6.63, "resistivity_times_mean_free_path_along_best_axis_1e-16_ohm_m2": 10.9, "resistivity_times_mean_free_path_along_worst_axis_1e-16_ohm_m2": 65.7}, "ground_state": {"method": "r²SCAN", "program": "dft", "energy_above_hull_meV_per_atom": 0, "magnetic_order": "none"}, "notes_on_the_results": {"notes": ["The plasma frequency is 6.63 eV in the ab plane and 2.62 along c, with a root mean square of 5.62. On their own k-mesh, these sums have 0.22 states per eV and atom at the Fermi level.", "The resistivity times λ is 10.9 × 10⁻¹⁶ Ω m² in the ab plane and 65.7 along c, with a harmonic mean of 15.1."]}, "run_times": {"this_property": ["r²SCAN single point with band energies, 3 runs (3 atoms, 1,152 k-points): from 4 s (bands at 144 k-points) to 6 s (bands at 320 k-points) on 4 vCPUs (AMD EPYC), summing to 15 s.", "BoltzTraP2, band interpolation and Boltzmann transport, 2 runs (3 atoms, 2 bands): 5 s (144 irreducible k-points) and 5 s (320 irreducible k-points) on 4 vCPUs (AMD EPYC).", "Together these used 1.7 vCPU-minutes."]}}